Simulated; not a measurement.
{"formula": "CsCoCl3", "space_group": "P6_3/mmc", "property": "lattice thermal conductivity", "of": {"temperature_K": 300}, "method": {"name": "the phonons' Boltzmann equation with three-phonon, four-phonon and isotope scattering but none by spins, and wave-like tunnelling between branches, on forces from r²SCAN+U+rVV10", "program": "The DFT code, phono3py 4.13 and FourPhonon 1.3, with our own scripts for the force constants", "known_error": "In our test of r²SCAN near 300 K on 7 crystals with such strongly damped phonons, it was typically a factor of 1.4 from the measured value, and mostly too low. None of those was a metal or a magnet, or held hydrogen."}, "notes": ["Those differ slightly, which adds to the error of any difference between the runs, and can by itself fail a check.", "The conductivity is a mean over directions, for the perfect lattice as it is at 0 K, whether or not that survives to this temperature.", "The force constants were fitted to the forces in 34 randomly displaced supercells, with Born charges found by perturbation theory with PBEsol+U, on the crystal as relaxed in that, with a U of 3.32 eV on Co.", "The strongest bonds set the cubic forces' share, which says little of a loosely held atom.", "The carriers' medians are weighted by the heat that each mode carries, and that of the free path needn't be the product of the other two. These medians follow whichever modes still carry the heat, so more scattering can raise them.", "The carriers' speed along a direction is only its part that way, and the figures that name no direction are of the mean.", "Branches are counted from the lowest at each wavevector.", "The phonons' mesh has 891 wavevectors, and a listed mode's share of the heat is that of all its equivalent wavevectors together. The modes nearest Γ also stand for the longer waves that the mesh misses, so their shares, and those of the lowest frequencies, depend on the mesh.", "Tunnelling between branches is in the conductivity, and is left out of the shares of the heat and of the medians.", "The heat capacity and the diffusivity too are the vibrations' alone.", "Wavevectors q are in the reciprocal axes of the conventional cell.", "The remaining notes are on the crystal's structure and ground state.", "In our tests on five chlorides and bromides, the gap in r²SCAN with a U was up to 1.5 eV too narrow.", "r²SCAN+U+rVV10 can choose the wrong magnetic order, or give one to a crystal that really has none."], "caution": "Some of these results are doubtful; see the notes after them.", "structure": {"cell": {"a": 7.157, "c": 5.947}, "sites": [["Cs", "2c", "1/3", "2/3", 0.25], ["Co", "2a", 0, 0, 0], ["Cl", "6h", 0.8424, 0.6848, 0.25]], "relaxed_in": "r²SCAN+U+rVV10 (U = 2.3 eV on Co)", "starting_structure": "a measured one from the Crystallography Open Database"}, "values": {"conductivity_W_per_m_K": 1.6, "conductivity_by_axis_W_per_m_K": {"a": 0.95, "b": 0.95, "c": 3.0}, "isotopically_pure_conductivity_W_per_m_K": 1.7, "conductivity_in_100_nm_grains_W_per_m_K": 1.4, "conductivity_by_axis_within_one_100_nm_grain_W_per_m_K": {"a": 0.73, "b": 0.73, "c": 2.7}, "frequency_below_which_heat_is_carried_in_100_nm_grains_cm-1": {"50%": 61, "90%": 168}, "percent_of_heat_by_the_lowest_three_branches_in_100_nm_grains": 43, "lattice_thermal_diffusivity_mm2_per_s": 1.1, "isochoric_heat_capacity_MJ_per_m3_K": 1.5, "heat_carriers": {"median_free_path_nm": 8.6, "median_speed_km_per_s": 2.1, "median_lifetime_ps": 4.3, "percent_of_heat_capacity_that_carries_half_the_heat": 3.5}, "heat_carriers_along_the_best_direction": {"median_speed_km_per_s": 2.3, "median_lifetime_ps": 3.0, "percent_of_heat_capacity_that_carries_half_the_heat": 3.3}, "heat_carriers_along_the_worst_direction": {"median_speed_km_per_s": 1.3, "median_lifetime_ps": 8.4, "percent_of_heat_capacity_that_carries_half_the_heat": 0.39}, "frequency_below_which_heat_is_carried_cm-1": {"50%": 49, "90%": 158}, "percent_of_heat_by_frequency_cm-1": {"0 to 20": 15, "20 to 40": 28, "40 to 60": 12, "60 to 80": 8, "80 to 100": 7, "100 to 120": 6, "120 to 140": 5, "140 to 160": 9, "160 to 180": 2, "180 to 200": 2, "over 200": 5}, "percent_of_heat_by_branch": {"1": 14, "2": 18, "3": 17, "4": 2, "5": 2, "6": 2, "7 to 30": 44}, "modes_that_carry_the_most_heat": [{"branch": 3, "at": "q = (1/9, 0, 0)", "equivalent_wavevectors": 6, "frequency_cm-1": 19, "speed_km_per_s": 3.1, "lifetime_ps": 38, "percent_of_heat": 4.8}, {"branch": 3, "at": "q = (1/9, 0, 1/11)", "equivalent_wavevectors": 12, "frequency_cm-1": 24, "speed_km_per_s": 3.1, "lifetime_ps": 16, "percent_of_heat": 3.5}, {"branch": 2, "at": "q = (1/9, 0, 1/11)", "equivalent_wavevectors": 12, "frequency_cm-1": 18, "speed_km_per_s": 2.1, "lifetime_ps": 32, "percent_of_heat": 3.2}, {"branch": 2, "at": "q = (1/9, 0, 0)", "equivalent_wavevectors": 6, "frequency_cm-1": 11, "speed_km_per_s": 1.8, "lifetime_ps": 70, "percent_of_heat": 3.0}, {"branch": 2, "at": "q = (1/9, 1/9, 1/11)", "equivalent_wavevectors": 12, "frequency_cm-1": 23, "speed_km_per_s": 2.3, "lifetime_ps": 19, "percent_of_heat": 1.7}, {"branch": 3, "at": "q = (0, 0, 1/11)", "equivalent_wavevectors": 2, "frequency_cm-1": 20, "speed_km_per_s": 3.8, "lifetime_ps": 30, "percent_of_heat": 1.7}, {"branch": 1, "at": "q = (1/9, 0, 1/11)", "equivalent_wavevectors": 12, "frequency_cm-1": 13, "speed_km_per_s": 1.7, "lifetime_ps": 24, "percent_of_heat": 1.6}, {"branch": 2, "at": "q = (2/9, 0, 1/11)", "equivalent_wavevectors": 12, "frequency_cm-1": 25, "speed_km_per_s": 2.3, "lifetime_ps": 14, "percent_of_heat": 1.2}], "heat_capacity_weighted_anharmonic_linewidth_percent_of_frequency": 4.5, "cubic_forces_at_classical_thermal_displacements_percent_of_harmonic": 27, "four_phonon_percent_of_heat_carrying_phonons_scattering": 15, "tunnelling_percent_of_conductivity": 9}, "ground_state": {"method": "r²SCAN+U+rVV10", "program": "dft", "energy_above_hull_meV_per_atom": 0, "magnetic_order": "antiferromagnetic"}, "notes_on_the_results": {"notes": ["The forces are those of the antiferromagnetic state that was calculated, at 0 K. Its spins or orbitals then have less symmetry than the crystal, so the fit averages the force constants over their domains, and misses the harmonic forces by 5.3%. Heat that the spins carry is left out, and so is their scattering of phonons. That scattering would lower the lattice's part, above all where the spins are disordered. In our test at 300 K, MnF₂, MnO and MnTe, and NiO and Fe₂O₃ with a U, came out at 0.7 to 1.4 times their measured conductivities, but Cr₂O₃ at 3.4 times.", "The conductivity would be 17% higher without four-phonon scattering, and 1% higher in the relaxation-time approximation.", "Our own correction for the longest sound waves, which phono3py's mesh samples poorly, gives 7% of the conductivity.", "The grains' walls are taken to scatter every phonon. The conductivity in grains includes 0.15 W/(m K) of tunnelling, which was calculated again with the walls' scattering added to the modes' widths. The values by axis within one grain include tunnelling.", "Tunnelling isn't calculated again for the mean values without four-phonon scattering and with one isotope of each element, but is held at 0.15 W/(m K).", "By the fitted force constants, the lowest optical mode at Γ is 48 cm⁻¹, moving the atoms mostly along c, with 100% of its kinetic energy on Cs; and the lowest mode of the waves that double the cell, at M, is 31 cm⁻¹, moving the atoms mostly along c, with 50% of its kinetic energy on Cl, 31% on Co and 19% on Cs. Under 40 cm⁻¹ the fit can be off by tens of cm⁻¹, and can hide a weak instability. A mode can be low because its atoms are heavy, so these shares needn't show which atom is held most loosely.", "At 300 K its phonons are strongly damped. Heat then also shifts their frequencies, which is left out, and can change the value by a third or more.", "A separate calculation of its harmonic spectrum, by frozen waves, found no imaginary mode at its own wavevectors."]}, "run_times": {"this_property": ["Drawing of randomly displaced supercells: 1 s on 4 vCPUs (AMD EPYC).", "r²SCAN+U+rVV10 single point, 5 runs (spin-polarised): from 1.9 min (60 atoms, 2 k-points) to 14 min (100 atoms, 6 k-points) on 16 vCPUs (AMD EPYC), summing to 30 min.", "r²SCAN+U+rVV10 single point, 13 runs (spin-polarised): from 19 min (60 atoms, 2 k-points) to 56 min (80 atoms, 2 k-points) on 16 vCPUs (AMD EPYC), summing to 7.5 h.", "r²SCAN+U+rVV10 single point, 4 runs (spin-polarised): from 34 min to 47 min (both of those: 100 atoms, 2 k-points) on 32 vCPUs (AMD EPYC), summing to 2.7 h.", "r²SCAN+U+rVV10 single point, 16 runs (spin-polarised): from 1.7 min (60 atoms, 2 k-points) to 11 min (100 atoms, 6 k-points) on 16 vCPUs (AMD EPYC), summing to 73 min.", "r²SCAN+U+rVV10 single point, with its SCF unconverged, 4 runs (spin-polarised): from 17 min (60 atoms, 2×2×2 k-mesh) to 22 min (100 atoms, 2 k-points) on 16 vCPUs (AMD EPYC), summing to 81 min.", "PBEsol+U single point, 4 runs (20 atoms, spin-polarised): from 14 s (12 k-points, light settings) to 27 s (16 k-points) on 4 vCPUs (AMD EPYC), summing to 73 s.", "PBEsol+U single point (20 atoms, 80 k-points, spin-polarised): 18 s on 16 vCPUs (AMD EPYC).", "PBEsol+U search for the lowest filling of the orbitals, 2 runs (20 atoms, 6 k-points, spin-polarised, light settings): 12 s to 1.9 min each on 4 vCPUs (AMD EPYC).", "PBEsol+U relaxation (20 atoms, 16 k-points, spin-polarised, 5 steps): 15 s on 16 vCPUs (AMD EPYC).", "PBEsol+U single point with band energies, 2 runs (20 atoms, 80 k-points, spin-polarised): 21 s (bands at 22 k-points) and 33 s (bands at 59 k-points) on 16 vCPUs (AMD EPYC).", "PBEsol+U DFPT permittivity and Born charges with their ground state (20 atoms, 36 k-points, 144-point k-mesh for the field's response in a reduced basis, spin-polarised): 4.7 min on 16 vCPUs (AMD EPYC).", "phono3py and FourPhonon, phonon Boltzmann transport with three-phonon scattering and randomly sampled four-phonon processes, after a fit of force constants to given forces (10 atoms, 891 three-phonon q-points): 2.4 min on 16 vCPUs (AMD EPYC).", "Together these used 258 vCPU-hours."]}}